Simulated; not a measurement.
{"formula": "NaInSe2", "space_group": "R-3m", "property": "infrared spectrum", "method": {"name": "r²SCAN, from the harmonic vibrations at Γ and the Born charges", "program": "dft", "known_error": "In our tests of r²SCAN on 200 measured infrared and Raman lines of 41 crystals, half of the frequencies were within 1.6% and nine in ten within 7%, soft ones worst, but no intensity was compared with a measurement."}, "notes": ["By symmetry, the optical modes are A1g + Eg, seen in Raman spectra alone; and 2A2u + 2Eu, seen in infrared spectra alone.", "Only a few kinds of bond are examined in naming a mode's motion, so it may also stretch others.", "The lines are at their harmonic, transverse frequencies. Stability away from Γ wasn't calculated. Intensities are areas, averaged over directions and for a mole of the formula as it's written. A relative one has the largest as 100, and is null where symmetry forbids the line. Brackets give the direction of the field that is absorbed. Only the main shares of the kinetic energy are given.", "The remaining notes are on the crystal's structure and ground state.", "The gap in r²SCAN is typically 20 to 30% too narrow, by our tests."], "structure": {"cell": {"a": 3.997, "c": 20.886}, "sites": [["Na", "3a", 0, 0, 0], ["In", "3b", 0, 0, 0.5], ["Se", "6c", 0, 0, 0.2405]], "relaxed_in": "r²SCAN", "starting_structure": "a measured one from the Crystallography Open Database"}, "values": {"infrared_active_lines": 4, "strongest_line_cm-1": 132, "its_intensity_km_per_mol": 658, "total_intensity_km_per_mol": 989, "highest_polar_longitudinal_frequency_cm-1": 223, "lines": [{"frequency_cm-1": 95, "symmetry": "Eg", "relative_intensity": null, "raman_active": true, "kinetic_energy": "Se 100%"}, {"frequency_cm-1": 113, "symmetry": "Eu (⊥ c)", "relative_intensity": 13, "raman_active": false, "kinetic_energy": "Na 49%, In 42%"}, {"frequency_cm-1": 132, "symmetry": "Eu (⊥ c)", "relative_intensity": 100, "raman_active": false, "kinetic_energy": "Na 43%, Se 38%, In 19%"}, {"frequency_cm-1": 153, "symmetry": "A2u (∥ c)", "relative_intensity": 36, "raman_active": false, "kinetic_energy": "Na 70%, Se 25%"}, {"frequency_cm-1": 173, "symmetry": "A1g", "relative_intensity": null, "raman_active": true, "kinetic_energy": "Se 100%"}, {"frequency_cm-1": 204, "symmetry": "A2u (∥ c)", "relative_intensity": 1, "raman_active": false, "kinetic_energy": "In 57%, Na 22%, Se 22%", "motion": "stretches In–Se"}]}, "ground_state": {"method": "r²SCAN", "program": "dft", "energy_above_hull_meV_per_atom": 0, "magnetic_order": "none"}, "notes_on_the_results": {"notes": ["The Born charges, as means over directions and each element's atoms, are 1.35 for Na, 3.36 for In and −2.36 for Se. A line's dipole needn't follow from the mean Born charges, since their principal values run from 1.12 to 1.81 for Na, from 1.79 to 4.15 for In and from −2.64 to −1.80 for Se."]}, "run_times": {"this_property": ["r²SCAN DFPT Γ-point phonons, permittivity and Born charges with their ground state (4 atoms, 196 k-points, further k-points of its own for the field's response): 44 s on 4 vCPUs (AMD EPYC)."]}}